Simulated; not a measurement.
{"formula": "ZnInON", "space_group": "Pmc2_1", "property": "band gap", "method": {"name": "HSE06, without phonons or spin–orbit coupling, but for the values that name the coupling", "program": "dft", "known_error": "In our tests on 150 semiconductors to which it gave 1 to 4 eV, HSE06 missed the measured gap by 0.3 eV on average, and was up to about 1 eV too narrow in ionic ones."}, "notes": ["HSE06's band edges were sought on its k-mesh, at points where the ground state's bands lie at or near their edges, and where its own levels pointed to a narrower gap. So a place that symmetry doesn't fix is usually taken from those bands, and is only rough.", "The change that spin–orbit coupling makes to the gap is from HSE06 made self-consistent with it.", "Coordinates of k are in the reciprocal axes of the conventional cell."], "structure": {"cell": {"a": 3.453, "b": 5.809, "c": 5.452}, "sites": [["Zn", "2a", 0, 0.1772, 0], ["In", "2b", 0.5, 0.332, 0.4863], ["O", "2a", 0, 0.1568, 0.619], ["N", "2b", 0.5, 0.3168, 0.0973]], "relaxed_in": "r²SCAN", "starting_structure": "a calculated one from the Open Quantum Materials Database"}, "values": {"band_gap_eV": 1.1, "gap_type": "indirect, but nearly direct", "valence_top_at": "near k = (0, 0.2, 0)", "conduction_bottom_at": "Γ", "least_direct_gap_eV": 1.11, "least_direct_gap_at": "Γ", "band_gap_with_spin_orbit_eV": 1.09, "least_direct_gap_with_spin_orbit_eV": 1.11}, "ground_state": {"method": "r²SCAN", "program": "dft", "energy_above_hull_meV_per_atom": 51, "band_gap_eV": 0.2, "magnetic_order": "none"}, "notes_on_the_results": {"notes": ["At their nearest, the two edges' k-points lie 0.22 Å⁻¹ apart."]}, "run_times": {"this_property": ["HSE06 single point with band energies (8 atoms, 160 k-points, bands at 3 k-points): 20 s on 16 vCPUs (AMD EPYC).", "r²SCAN+SOC single point with band energies (8 atoms, 120 k-points, with a search for the band edges over many further k-points): 9 s on 16 vCPUs (AMD EPYC).", "HSE06+SOC single point with band energies (8 atoms, 160 k-points, bands at 1 k-point): 2.6 min on 16 vCPUs (AMD EPYC).", "Together these used 50 vCPU-minutes."]}}